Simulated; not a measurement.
{"formula": "Ti4Ni3Pd2", "space_group": "C2/m", "property": "a calculation that gave no result", "of": {"calculation": "magnetocrystalline anisotropy", "settings": {"functional": "r2SCAN", "self-consistent": false}}, "method": {"name": "magnetocrystalline anisotropy, for the crystal as relaxed in r²SCAN", "program": "dft"}, "notes": ["The remaining notes are on the crystal's structure and ground state.", "r²SCAN can give a metal moments that are too large, or that the real one lacks, and can choose the wrong order."], "caution": "The crystal's structure or ground state is in some doubt; see the notes after the results.", "structure": {"cell": {"a": 8.42, "b": 3.809, "c": 8.146, "beta": 107.18}, "sites": [["Ti", "4i", 0.0305, 0, 0.3459], ["Ti", "4i", 0.3393, 0, 0.1094], ["Ni", "2a", 0, 0, 0], ["Ni", "4i", 0.3437, 0, 0.4458], ["Pd", "4i", 0.3205, 0, 0.7724]], "relaxed_in": "r²SCAN", "starting_structure": "a calculated one from the Alexandria database"}, "ground_state": {"method": "r²SCAN", "program": "dft", "energy_above_hull_meV_per_atom": 93, "magnetic_order": "ferromagnetic", "kind_of_order_is_decided_in_this_method": false}, "notes_on_the_results": {"notes": ["The anisotropy is not settled, since the spins' response to spin–orbit coupling could not be solved.", "The remaining notes are on the crystal's structure and ground state.", "The magnetic order is undecided, since the lowest states are too close to rank with confidence."]}, "run_times": {"this_calculation": ["r²SCAN single point with force-theorem magnetic anisotropy, stopped by an error (9 atoms, 300 k-points, spin-polarised): 55 s on 16 vCPUs (AMD EPYC)."]}}